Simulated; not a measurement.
{"series": "The Ni–Sn system (further candidates)", "what_changes": "the structure, and the share of Sn where the formulas differ", "about": "These values are gathered from the members' own records, and the series may have further members that aren't given here. A pair of members is compared in the methods that have both. The methods disagree on it if two put it in opposite orders, each by more than any stated margin, and it's otherwise too close to tell if one is within that margin. Signs are counted likewise. A percentage is null where the mean size is within the margin. Agreement between methods doesn't show that they're right.", "quantities": [{"quantity": "the mean ρλ at 295 K, in 1e-16 Ω m²", "methods_and_checks": ["Plane-wave PAW DFT, on perfect crystals, each at its functional's own 0 K lattice."], "members": [{"member": "Ni3Sn (space group P6_3/mmc)", "note": "In HSE06 the program warned of a possible lower state, with a gap or unpaired spins, though true metals can get that warning too. A search of the primitive cell found one 47 meV an atom lower, with moments of up to 0.52 µB. All other HSE06 values here are of the higher state. In HSE06 the lower one's mean ρλ is 9.66e-16 Ω m², or 0.791 times the higher one's. Hybrids tend to overstate metals' magnetism, and no finer mesh was tried, so the real crystal may have no such state.", "r²SCAN": 12.7, "PBEsol": 12.6, "RPBE": 13.3, "r²SCAN with spin–orbit coupling": 13.0, "LAK": 12.8, "TASK": 12.5, "HSE06": 12.2}, {"member": "Ni3Sn (space group Pmmn)", "note": "In HSE06 the program warned of a possible lower state, with a gap or unpaired spins, though true metals can get that warning too. A search of the primitive cell found one 48 meV an atom lower, with moments of up to 0.75 µB. All other HSE06 values here are of the higher state. In HSE06 the lower one's mean ρλ is 11.2e-16 Ω m², or 1.13 times the higher one's. Hybrids tend to overstate metals' magnetism, and no finer mesh was tried, so the real crystal may have no such state.", "r²SCAN": 10.2, "PBEsol": 10.1, "RPBE": 10.6, "r²SCAN with spin–orbit coupling": 10.3, "LAK": 10.2, "TASK": 10.1, "HSE06": 9.95}, {"member": "Ni3Sn4 (space group C2/m)", "note": "In HSE06 the program warned of a possible lower state, with a gap or unpaired spins, though true metals can get that warning too. A search of the primitive cell found none.", "r²SCAN": 14.2, "PBEsol": 13.8, "RPBE": 14.5, "r²SCAN with spin–orbit coupling": 14.3, "LAK": 14.5, "TASK": 14.3, "HSE06": 13.9}], "agreement": {"margin": 0.05, "all methods": {"on_each_member's_sign": {"agree": 3, "disagree": 0}, "on_each_pair's_order": {"agree": 3, "disagree": 0}}, "PBEsol against r²SCAN": {"on_each_member's_sign": {"agree": 3, "disagree": 0}, "on_each_pair's_order": {"agree": 3, "disagree": 0}, "mean_difference": -0.2, "mean_absolute_difference_as_percent_of_the_mean_size": 1.6, "mean_absolute_difference_in_changes_between_members_as_percent_of_their_mean_size": 7.5}, "RPBE against r²SCAN": {"on_each_member's_sign": {"agree": 3, "disagree": 0}, "on_each_pair's_order": {"agree": 3, "disagree": 0}, "mean_difference": 0.433, "mean_absolute_difference_as_percent_of_the_mean_size": 3.5, "mean_absolute_difference_in_changes_between_members_as_percent_of_their_mean_size": 7.5}, "r²SCAN with spin–orbit coupling against r²SCAN": {"on_each_member's_sign": {"agree": 3, "disagree": 0}, "on_each_pair's_order": {"agree": 3, "disagree": 0}, "mean_difference": 0.167, "mean_absolute_difference_as_percent_of_the_mean_size": 1.3, "mean_absolute_difference_in_changes_between_members_as_percent_of_their_mean_size": 5.0}, "LAK against r²SCAN": {"on_each_member's_sign": {"agree": 3, "disagree": 0}, "on_each_pair's_order": {"agree": 3, "disagree": 0}, "mean_difference": 0.133, "mean_absolute_difference_as_percent_of_the_mean_size": 1.1, "mean_absolute_difference_in_changes_between_members_as_percent_of_their_mean_size": 7.5}, "TASK against r²SCAN": {"on_each_member's_sign": {"agree": 3, "disagree": 0}, "on_each_pair's_order": {"agree": 3, "disagree": 0}, "mean_difference": -0.0667, "mean_absolute_difference_as_percent_of_the_mean_size": 1.1, "mean_absolute_difference_in_changes_between_members_as_percent_of_their_mean_size": 7.5}, "HSE06 against r²SCAN": {"on_each_member's_sign": {"agree": 3, "disagree": 0}, "on_each_pair's_order": {"agree": 3, "disagree": 0}, "mean_difference": -0.35, "mean_absolute_difference_as_percent_of_the_mean_size": 2.8, "mean_absolute_difference_in_changes_between_members_as_percent_of_their_mean_size": 6.2}}}, {"quantity": "the bulk's mean phonon-limited resistivity at 295 K, in µΩ cm", "methods_and_checks": ["Plane-wave PAW DFT, on perfect crystals, each at its functional's own 0 K lattice. The linearised Boltzmann equation was solved with harmonic phonons and their couplings from density-functional perturbation theory. It leaves out thermal expansion, anharmonicity, defects, and scattering by other electrons or by spins. A mean resistivity is that of the mean conductivity. A mean free path is the Fermi surface's ρλ over the resistivity, unless it's weighted by the current. This method missed its lab check. At room temperature the main method differed from the measured phonon-limited resistivities of 10 compounds by a factor of 1.6 on average (7 too low). Studies of one compound can differ by 70%. It differed from 16 less certain values, most of which include defects' resistance, by a factor of 1.9 on average (15 too low)."], "members": [{"member": "Ni3Sn (space group P6_3/mmc)", "r²SCAN": 11.4, "PBEsol": 10.6, "RPBE": 12.8, "r²SCAN with spin–orbit coupling": 11.8}, {"member": "Ni3Sn (space group Pmmn)", "r²SCAN": 7.79, "PBEsol": 7.42, "RPBE": 8.94, "r²SCAN with spin–orbit coupling": 8.05}, {"member": "Ni3Sn4 (space group C2/m)", "r²SCAN": 13.0, "PBEsol": 12.0, "RPBE": 15.2, "r²SCAN with spin–orbit coupling": 13.5}], "agreement": {"margin": 0.05, "all methods": {"on_each_member's_sign": {"agree": 3, "disagree": 0}, "on_each_pair's_order": {"agree": 3, "disagree": 0}}, "PBEsol against r²SCAN": {"on_each_member's_sign": {"agree": 3, "disagree": 0}, "on_each_pair's_order": {"agree": 3, "disagree": 0}, "mean_difference": -0.723, "mean_absolute_difference_as_percent_of_the_mean_size": 6.7, "mean_absolute_difference_in_changes_between_members_as_percent_of_their_mean_size": 12.1}, "RPBE against r²SCAN": {"on_each_member's_sign": {"agree": 3, "disagree": 0}, "on_each_pair's_order": {"agree": 3, "disagree": 0}, "mean_difference": 1.58, "mean_absolute_difference_as_percent_of_the_mean_size": 14.8, "mean_absolute_difference_in_changes_between_members_as_percent_of_their_mean_size": 20.2}, "r²SCAN with spin–orbit coupling against r²SCAN": {"on_each_member's_sign": {"agree": 3, "disagree": 0}, "on_each_pair's_order": {"agree": 3, "disagree": 0}, "mean_difference": 0.387, "mean_absolute_difference_as_percent_of_the_mean_size": 3.6, "mean_absolute_difference_in_changes_between_members_as_percent_of_their_mean_size": 4.6}}}, {"quantity": "the mean resistivity of a 10 nm square line with diffuse walls at 295 K, in µΩ cm", "methods_and_checks": ["Plane-wave PAW DFT, on perfect crystals, each at its functional's own 0 K lattice. Each film or square line is a flawless single crystal at 295 K, with the bulk's bands, and with walls that are assumed to scatter every electron diffusely. Grain boundaries, liners, surface states and confinement are left out, so the narrowest widths only show that model's limit. It's solved in the relaxation-time approximation, in which each state takes the transport time of the nearest patch of the Fermi surface in the bulk's full Boltzmann solution for scattering by phonons. A mean is over 192 evenly spread orientations, as for long grains in series. This model passed its lab check on elemental metals' films. With diffuse faces the main method differed from 16 measured rises in resistivity of thin single-crystal films, of 6 elemental metals and nearly all from one laboratory, by 39% on average (12 too low), where our limit for passing is 50%, and gave about half of the one magnet's. It differed from 12 less certain values by a factor of 1.5 on average. An earlier study of this model missed a stricter limit on more films. Lines are unchecked. No compound has a firm check."], "members": [{"member": "Ni3Sn (space group P6_3/mmc)", "r²SCAN": 30.3, "PBEsol": 29.5, "RPBE": 33.3, "r²SCAN with spin–orbit coupling": 31.0}, {"member": "Ni3Sn (space group Pmmn)", "r²SCAN": 18.1, "PBEsol": 17.7, "RPBE": 19.7, "r²SCAN with spin–orbit coupling": 18.6}, {"member": "Ni3Sn4 (space group C2/m)", "r²SCAN": 32.2, "PBEsol": 30.4, "RPBE": 34.9, "r²SCAN with spin–orbit coupling": 32.9}], "agreement": {"margin": 0.2, "all methods": {"on_each_member's_sign": {"agree": 3, "disagree": 0}, "on_each_pair's_order": {"agree": 3, "disagree": 0}}, "PBEsol against r²SCAN": {"on_each_member's_sign": {"agree": 3, "disagree": 0}, "on_each_pair's_order": {"agree": 3, "disagree": 0}, "mean_difference": -1.0, "mean_absolute_difference_as_percent_of_the_mean_size": 3.7, "mean_absolute_difference_in_changes_between_members_as_percent_of_their_mean_size": 9.9}, "RPBE against r²SCAN": {"on_each_member's_sign": {"agree": 3, "disagree": 0}, "on_each_pair's_order": {"agree": 3, "disagree": 0}, "mean_difference": 2.43, "mean_absolute_difference_as_percent_of_the_mean_size": 9.1, "mean_absolute_difference_in_changes_between_members_as_percent_of_their_mean_size": 9.9}, "r²SCAN with spin–orbit coupling against r²SCAN": {"on_each_member's_sign": {"agree": 3, "disagree": 0}, "on_each_pair's_order": {"agree": 3, "disagree": 0}, "mean_difference": 0.633, "mean_absolute_difference_as_percent_of_the_mean_size": 2.4, "mean_absolute_difference_in_changes_between_members_as_percent_of_their_mean_size": 1.4}}}]}